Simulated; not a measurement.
{"formula": "CuAu4Al", "space_group": "Cmmm", "property": "band gap", "method": {"name": "HSE06, without phonons or spin–orbit coupling", "program": "dft", "known_error": "In our tests HSE06 closed several narrow gaps, of up to 0.3 eV, and an optical one of 0.75 eV. A zero can also be false where the real crystal has a lower symmetry."}, "structure": {"cell": {"a": 4.065, "b": 25.225, "c": 4.01}, "sites": [["Cu", "4i", 0, 0.286, 0], ["Au", "2a", 0, 0, 0], ["Au", "2c", 0.5, 0, 0.5], ["Au", "4i", 0, 0.1324, 0], ["Au", "4j", 0, 0.2135, 0.5], ["Au", "4j", 0, 0.3671, 0.5], ["Al", "4j", 0, 0.0679, 0.5]], "relaxed_in": "r²SCAN", "starting_structure": "a calculated one from the Alexandria database"}, "values": {"band_gap_eV": 0.0, "band_gap_with_spin_orbit_eV": null}, "ground_state": {"method": "r²SCAN", "program": "dft", "energy_above_hull_meV_per_atom": 62, "band_gap_eV": 0.0, "band_gap_with_spin_orbit_eV": 0.0, "magnetic_order": "none"}, "notes_on_the_results": {"notes": ["HSE06 with spin–orbit coupling wasn't run, since so plain a metal would have no gap with it either."]}, "run_times": {"this_property": ["HSE06 single point with band energies (12 atoms, 100 k-points, bands at 11 k-points): 61 s on 16 vCPUs (Intel Xeon)."]}}